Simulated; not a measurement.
{"formula": "LiMgIrCl6", "space_group": "P-31c", "property": "Bader charges", "method": {"name": "r²SCAN, with Bader's analysis of the density", "program": "our DFT code", "known_error": "In our tests on over 100 crystals, our DFT code's and VASP's mean charges of an element differed by 0.01 e in the median, and by about 0.3 e at most, in perchlorates, where our DFT code's match a calculation with all the electrons."}, "notes": ["A Bader charge is not an oxidation state: in a salt it's usually smaller, and in an alloy it also counts how the atoms share the space.", "Our own script averages the atoms' charges, and gives any maximum of the density on a bond between two like atoms of a non-metal or metalloid to those atoms.", "The values leave out spin–orbit coupling.", "The remaining notes are on the crystal's structure and ground state.", "In our tests on compounds of Rh, Ir, Pd, Pt or Au with oxygen or a halogen, the gap in r²SCAN was typically 30 to 50% narrower than HSE06's, which may itself be too wide."], "structure": {"cell": {"a": 6.175, "c": 11.522}, "sites": [["Li", "2b", 0, 0, 0], ["Mg", "2c", "1/3", "2/3", 0.25], ["Ir", "2d", "2/3", "1/3", 0.25], ["Cl", "12i", 0.016, 0.3588, 0.6321]], "relaxed_in": "r²SCAN", "starting_structure": "a calculated one from the Alexandria database"}, "values": {"mean_charges_e": {"Li": 0.93, "Mg": 1.73, "Ir": 1.06, "Cl": -0.62}, "mean_basin_volumes_Å3": {"Li": 4.1, "Mg": 5.4, "Ir": 14.9, "Cl": 27.6}}, "ground_state": {"method": "r²SCAN", "program": "our DFT code", "energy_above_hull_meV_per_atom": 31, "magnetic_order": "none"}, "run_times": {"this_property": ["Our DFT code, r²SCAN single point with Bader charges (18 atoms, 144 k-points): 21 s on 4 vCPUs (Intel Xeon)."]}}